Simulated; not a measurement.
{"formula": "Ga2I3", "space_group": "P2_1/c", "property": "band gap", "method": {"name": "HSE06, without phonons or spin–orbit coupling, but for the values that name the coupling", "program": "dft", "known_error": "In our tests on 31 oxides and halides of Zn, Cd, Ga, In, Ge, Sn or Sb, HSE06's gap was nearly always narrower than the measured one, by 0.55 eV on average."}, "notes": ["HSE06's band edges were sought on its k-mesh, at points where the ground state's bands lie at or near their edges, and where its own levels pointed to a narrower gap. So a place that symmetry doesn't fix is usually taken from those bands, and is only rough.", "The change that spin–orbit coupling makes to the gap is from HSE06 made self-consistent with it.", "Coordinates of k are in the reciprocal axes of the conventional cell."], "values": {"band_gap_eV": 3.0, "gap_type": "indirect", "valence_top_at": "near k = (0, 0.25, 0)", "conduction_bottom_at": "zone-boundary point k = (0, 0.5, 0.5)", "least_direct_gap_eV": 3.05, "least_direct_gap_at": "near k = (0, 0.25, 0)", "band_gap_with_spin_orbit_eV": 2.93, "least_direct_gap_with_spin_orbit_eV": 2.97}, "structure": {"cell": {"a": 7.605, "b": 8.495, "c": 13.577, "beta": 123.12}, "sites": [["Ga", "4e", 0.1254, 0.0987, 0.0593], ["Ga", "4e", 0.2511, 0.6277, 0.2939], ["I", "4e", 0.0604, 0.6629, 0.9146], ["I", "4e", 0.3134, 0.2026, 0.9575], ["I", "4e", 0.4145, 0.5132, 0.7639]], "relaxed_in": "r²SCAN+rVV10", "starting_structure": "a measured one from the Crystallography Open Database"}, "ground_state": {"method": "r²SCAN+rVV10", "program": "dft", "energy_above_hull_meV_per_atom": 9, "band_gap_eV": 2.52, "band_gap_with_spin_orbit_eV": 2.45, "magnetic_order": "none"}, "run_times": {"this_property": ["HSE06 single point with band energies (20 atoms, 18 k-points, bands at 11 k-points): 39 s on 32 vCPUs (AMD EPYC).", "HSE06 single point with band energies (20 atoms, 6 k-points, bands at 1 k-point): 22 s on 16 vCPUs (AMD EPYC).", "HSE06+SOC single point with band energies (20 atoms, 6 k-points, bands at 1 k-point): 76 s on 32 vCPUs (AMD EPYC).", "Together these used 67 vCPU-minutes."]}}